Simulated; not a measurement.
{"formula": "K2PuTa2O7", "space_group": "I4/mmm", "property": "magnetic ground state among collinear orders", "method": {"name": "r²SCAN+U (U = 1 eV on Pu)", "program": "dft", "known_error": "Our tests don't give its error for the magnetic order of a compound of Np or Pu, and it can choose the wrong order, or give one to a crystal that really has none."}, "notes": ["The moments are spins alone, and a site's is that within a sphere whose radius is about 0.4 of its atom's shortest bond.", "The values with spin–orbit coupling rest on a further run, with no atom moved and the spins started along c. All the others leave it out. A small change in an actinide's spin doesn't show that the coupling matters little.", "The moments on plutonium are the spins alone, without the orbital moment, which opposes the spin and is usually as large or larger. The real moments on plutonium, and their order, may be quite different, or they may vanish. With five 5f electrons plutonium's real moment is about 1 μB at most, and with six it is zero, so a larger spin here doesn't mean a larger real moment."], "caution": "Some of these results are doubtful; see the notes after them.", "values": {"magnetic_order": "antiferromagnetic", "kind_of_order_is_decided_in_this_method": true, "net_moment_μB_per_formula_unit": 0.0, "site_moments_μB": {"Pu": [5.04, -5.04]}, "with_spin_orbit": {"sizes_of_spin_moments_μB": {"Pu": 4.82}}, "without_it_on_the_same_k_points": {"sizes_of_spin_moments_μB": {"Pu": 5.03}}, "list_of_orders": [{"order": "the ground state's order (spins opposed in all of the Pu–Pu pairs at 3.99 Å, none at 5.64 Å and half at 11.20 Å)", "energy_meV_per_magnetic_atom": -2.6}, {"order": "parallel spins", "energy_meV_per_magnetic_atom": 0}, {"order": "spins opposed in none of the Pu–Pu pairs at 3.99 Å, none at 5.64 Å and all at 11.20 Å", "energy_meV_per_magnetic_atom": 0.5}, {"order": "spins opposed in half of the Pu–Pu pairs at 3.99 Å, all at 5.64 Å and half at 11.20 Å", "energy_meV_per_magnetic_atom": 15.4}]}, "structure": {"cell": {"a": 3.99, "c": 21.678}, "sites": [["K", "4e", 0, 0, 0.1927], ["Pu", "2a", 0, 0, 0], ["Ta", "4e", 0, 0, 0.4035], ["O", "2b", 0, 0, 0.5], ["O", "4e", 0, 0, 0.3181], ["O", "8g", 0, 0.5, 0.0844]], "relaxed_in": "r²SCAN+U (U = 1 eV on Pu)", "starting_structure": "a calculated one from the Alexandria database"}, "ground_state": {"method": "r²SCAN+U", "program": "dft", "energy_above_hull_meV_per_atom": 34}, "notes_on_the_results": {"notes": ["By their coarse meshes of k-points, the list's energies can be several meV off.", "Spins are opposed in all of the Pu–Pu pairs at 3.99 Å and in none at 5.64 Å. The spins form alternating (110) layers, 2.8 Å apart. The pairs that O bridges at over 140° are Pu–O–Pu at 5.64 Å (180°), all parallel.", "This is the lowest state found from six collinear starts. The list's distances and energies, per Pu, are from rougher runs with fewer k-points, on the structure relaxed from parallel spins. With the two compared states relaxed and with the full k-points, this state lies 6.0 meV per Pu below parallel spins.", "The electrons with a U may settle in several states, and this is the lowest that a search found in this cell. The orbitals with a U have less symmetry than the starting structure, and the atoms were free to follow. A run that starts from free atoms' orbitals, with high parallel spins, ends instead in another metallic state. That lies 5 meV per atom above the lowest state that a search of the orbitals finds, with both on a starting guess that a learned potential had relaxed and DFT hadn't.", "The crystal comes out as a metal with its U, which suits insulators: a U favours moments, and an order of charges or orbitals that would open a gap can be missed."]}}